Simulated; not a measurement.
{"material": "A free film of polar orthorhombic (Pca2₁) HfO2 with (111) faces, 5 layers of cations thick, at -1.5% biaxial strain, with 1 × (OH⁻ added on the polarisation's positive face and H⁺ added on its negative one) in the cell", "series": ["A free film of polar orthorhombic (Pca2₁) HfO2 with (111) faces, 5 layers of cations thick, with 1 × (OH⁻ added on the polarisation's positive face and H⁺ added on its negative one) in the cell. What changes is the strain.", "A free film of polar orthorhombic (Pca2₁) HfO2 with (111) faces, 5 layers of cations thick, at -1.5% biaxial strain. What changes is what cancels the polarisation's bound charge.", "A free film of a compound in the phase polar orthorhombic (Pca2₁) with (111) faces, 5 layers of cations thick, at -1.5% biaxial strain, with 1 × (OH⁻ added on the polarisation's positive face and H⁺ added on its negative one) in the cell. What changes is the compound."], "method": "Plane-wave PAW DFT in VASP 6.6.1, with static nuclei and a 600 eV cutoff, on a neutral periodic film of Hf20O41H2 with 14 Å of vacuum and a dipole correction. It was cut from the crystal's r²SCAN+rVV10 structure (indexed on a cell of 5.225, 5.015 and 5.038 Å at 90.0°, 90.0° and 90.0°), with a face of 7.002 × 7.133 Å at 60.8°. Energies are on a 1×2 k-mesh that is shifted off Γ. Levels are on a 2×2 one with Γ, which can miss a band's edge, and so are HSE06's energies, as differences from r²SCAN+rVV10's. One-shot HSE06 is HSE06's energy and levels on r²SCAN+rVV10's orbitals, without self-consistency. There is no vibrational energy, substrate or electrode. The learned potential PET-MAD, with an electrostatic term of ours, relaxed 792 arrangements of a face on 1 cut of the crystal, with the inside held, and then 48 whole films. It also relaxed 1 start made from the forms that like films take at another thickness or strain, in a smaller cell or in a like compound. With steps from PET-MAD, r²SCAN+rVV10 relaxed 3 structures, and this is the lowest that keeps the phase. The others ended +0.02 and +0.26 eV from it. No larger cell was searched, and no other phase unless this film or a like one fell into it. Every atom was free, with no symmetry. The other functionals' values are single points on that structure and on its crystal's. By our own marks, a film keeps its phase if at most a twentieth of its middle layers' bonds break, as few are new, and as vectors they lie within 0.35 Å of the crystal's on average. A bond that moves by over 1.2 Å counts as broken.", "known_errors": ["We have no measured energy for this sort of ending.", "The crystals' ionisation energies in HSE06, one-shot or self-consistent, against 9 from photoemission on oxides and GaN: 7% off on average (our mark is 10%), and 3 are too large in size; the changes between them are 71% off (mark 50%), and 24 of 27 go the right way. This missed our marks.", "A search with twice the effort, from another seed, found a lower form, by over 0.02 J/m², in 3 of 34 films with an ending or moved ions that keep their phase. The largest gain was 0.09 J/m², or 8% of their mean surface energy.", "The records give the forms so found, but a film with no such start may have missed as much.", "With hydrogen on the faces, the levels depend on which of several nearly tied arrangements is lowest. In 33 of our first 94 watered films with several forms, those within 0.1 eV of each other differed by over 0.5 eV in the vacuum's step, and by up to 1.9 eV, or 30% of an ionisation energy.", "In PBEsol, Quantum ESPRESSO's energies for each area differ from VASP's by 1.1% on average, in 82 of our bare films.", "On average over the 348 of our bare HfO2 films that had both, one-shot HSE06 differs from self-consistent HSE06 by 0.3% in the energy for each area, +0.05 eV (+0.6%) in the ionisation energy and +0.13 eV (+2.5%) in the gap.", "Another code, our DFT code, with its own PAW files, puts the polar, antipolar and tetragonal crystals' r²SCAN+rVV10 energies over the monoclinic's within 2.1 meV per cation of VASP's, and within 3.5%."], "thickness_at_the_crystal's_density_nm": 1.49, "r²SCAN+rVV10_phase": "Of the 53 bonds that its middle has as cut, it has broken 0, and it has made 0 new. As vectors they lie 0.02 Å from the crystal's. The coordination there is 6.8. So it keeps its phase.", "energies": {"about": "The film's energy over that of its crystal under the same strain and the gases, for the area of its two faces, so it's their mean. The cell takes up 1 H2O, as free molecules at 0 K.", "surface_energy_J_per_m2": {"r²SCAN+rVV10": 1.19, "r²SCAN": 0.962, "PBEsol": 0.904, "LDA": 1.078, "one-shot HSE06": 0.874, "spread_as_percent_of_the_main_value": 27}, "the_compound's_usual_phase": "monoclinic (P2₁/c)", "the_film's_energy_over_that_phase's_crystal_and_the_gases_meV_per_cation": {"r²SCAN+rVV10": 389.3, "r²SCAN": 350.4, "PBEsol": 325.9, "LDA": 341.9, "one-shot HSE06": 332.9}, "its_own_crystal's_part_of_that_meV_per_cation": {"r²SCAN+rVV10": 65.5, "r²SCAN": 88.7, "PBEsol": 80.0, "LDA": 48.7, "one-shot HSE06": 95.1}, "energy_of_the_change_from_the_bare_film_eV": {"for": "each pair of charges", "r²SCAN+rVV10": -2.822, "r²SCAN": -2.584, "PBEsol": -2.505, "LDA": -2.996, "one-shot HSE06": -2.27, "methods_agree_on_the_sign": "yes"}}, "r²SCAN+rVV10_stress": {"about": "The film's stress beyond its crystal's, as the mean of its two faces. It's positive where a face would shrink, and x is along the cell's first axis.", "surface_stress_N_per_m": {"xx": 5.77, "yy": 3.09, "xy": 0.08}, "the_crystal's_own_GPa": {"xx": -6.48, "yy": -7.35, "xy": -0.57}}, "r²SCAN+rVV10_polarisation": {"the_crystal's_bound_charge_by_formal_charges": "0.97 e on each face of the cell (36 μC/cm²), positive on the bottom", "opposite_charge_of_the_moved_ions_e": 1, "cations'_mean_shift_against_the_anions_along_x_y_and_the_normal_A": {"in_the_crystal": [0.204, -0.119, -0.18], "in_the_film's_middle": [0.204, -0.124, -0.189]}, "about_that_shift": "The film's is the crystal's, plus the mean change in each middle cation's offset from the centre of the 8 anions that are its nearest in the unstrained crystal. ", "that_shift_in_the_middle_along_the_crystal's_as_percent_of_it": 102}, "levels_eV": {"the_top's_vacuum_over_the_bottom's": {"r²SCAN+rVV10": -0.31, "r²SCAN": -0.31, "PBEsol": -0.3, "LDA": -0.29}, "about_the_edges": "Against the vacuum beside each face. The film's own edges are its last filled and first empty levels, wherever in the film they lie. The crystal's edges are those of the bulk, placed by the mean potential at the middle layers' cations, so they leave out surface states and confinement.", "the_film's_own_edges": {"r²SCAN+rVV10": {"top": {"ionisation_energy": 6.25, "electron_affinity": 1.7}, "bottom": {"ionisation_energy": 6.56, "electron_affinity": 2.01}, "gap": 4.55}, "one-shot HSE06": {"top": {"ionisation_energy": 7.01, "electron_affinity": 1.23}, "bottom": {"ionisation_energy": 7.32, "electron_affinity": 1.54}, "gap": 5.78}}, "the_crystal's_edges": {"r²SCAN+rVV10": {"top": {"ionisation_energy": 6.65, "electron_affinity": 1.64}, "bottom": {"ionisation_energy": 6.96, "electron_affinity": 1.95}, "gap": 5.01}, "one-shot HSE06": {"top": {"ionisation_energy": 7.4, "electron_affinity": 1.15}, "bottom": {"ionisation_energy": 7.71, "electron_affinity": 1.46}, "gap": 6.26}}, "change_in_the_crystal's_ionisation_energy_from_the_bare_film_as_the_faces'_mean": {"r²SCAN+rVV10": -0.69, "one-shot HSE06": -0.69, "methods_agree_on_the_sign": "yes"}}, "r²SCAN+rVV10_structure": {"about": "Coordinations are Hoppe's effective ones, with their weighted bond lengths. An anion's charge is Bader's, with its hydrogens'. A face's anions are those down to 1.2 Å under its outer layer of cations.", "space_group_within_0.05_A": "P1", "its_cut_leaves_two_like_faces": false, "the_crystal": {"coordination": 6.8, "bond_A": 2.12, "bader_charge_e": 2.66, "anions": ["4 O on 3 cations at 2.09 Å, -1.32 e", "4 O on 4 cations at 2.16 Å, -1.34 e"]}, "layers_of_cations_from_the_top": {"coordination": [5.9, 6.8, 6.8, 6.8, 6.1], "bond_A": [2.099, 2.12, 2.12, 2.12, 2.125], "bader_charge_e": [2.63, 2.66, 2.66, 2.66, 2.64]}, "spacings_between_them_A": [2.966, 2.98, 2.969, 2.982], "their_changes_from_the_crystal's_percent": [-0.3, 0.2, -0.2, 0.2], "each_face's_anions_and_any_foreign_ones_inside": {"top": ["1 O on 2 cations at 1.99 Å, -1.27 e", "4 O on 3 cations at 2.12 Å, -1.33 e", "2 O on 4 cations at 2.16 Å, -1.33 e", "1 OH on 2 cations at 2.17 Å, -0.70 e"], "bottom": ["1 O on 2 cations at 2.02 Å, -1.29 e", "4 O on 3 cations at 2.14 Å, -1.32 e", "2 O on 4 cations at 2.16 Å, -1.34 e", "1 OH on 2 cations at 2.23 Å, -0.68 e"]}, "cell_A": [[7.002, 0.0, 0.0], [3.485, 6.224, 0.0], [0.0, 0.0, 30.0]], "fractional_positions": {"H": "0.2870 0.3059 0.7663; 0.3721 0.8374 0.2337", "O": "0.2397 0.2632 0.7401; 0.7288 0.9678 0.7291; 0.3050 0.8621 0.7219; 0.7835 0.3403 0.7201; 0.1341 0.6440 0.7053; 0.6625 0.6891 0.6770; 0.1238 0.1806 0.6668; 0.4994 0.2725 0.6650; 0.9220 0.9497 0.6393; 0.3877 0.6545 0.6292; 0.9845 0.5440 0.6254; 0.4639 0.9966 0.6204; 0.7953 0.3395 0.6043; 0.3238 0.3665 0.5782; 0.7877 0.8591 0.5680; 0.1665 0.9540 0.5650; 0.5763 0.6329 0.5394; 0.0418 0.3464 0.5312; 0.6463 0.2258 0.5269; 0.1247 0.6807 0.5206; 0.4552 0.0225 0.5056; 0.9854 0.0494 0.4791; 0.4482 0.5373 0.4685; 0.8192 0.6417 0.4655; 0.2353 0.3140 0.4402; 0.6986 0.0336 0.4327; 0.3115 0.9078 0.4280; 0.7863 0.3639 0.4211; 0.1131 0.7059 0.4094; 0.6460 0.7324 0.3783; 0.1054 0.2212 0.3689; 0.4799 0.3260 0.3651; 0.8778 0.9996 0.3440; 0.3345 0.7378 0.3382; 0.9779 0.5878 0.3282; 0.4391 0.0513 0.3219; 0.7571 0.4075 0.3022; 0.3044 0.4035 0.2752; 0.0602 0.0566 0.2699; 0.7714 0.8915 0.2697; 0.4297 0.7196 0.2545", "Hf": "0.9745 0.9976 0.7028; 0.9783 0.4729 0.6951; 0.4665 0.0186 0.6947; 0.4650 0.5489 0.6935; 0.6564 0.6757 0.6017; 0.6425 0.1635 0.6004; 0.1373 0.2162 0.5967; 0.1242 0.7069 0.5918; 0.3175 0.3550 0.5033; 0.3071 0.8430 0.4994; 0.7957 0.9024 0.4976; 0.7854 0.3886 0.4930; 0.9785 0.0365 0.4044; 0.9659 0.5289 0.4005; 0.4542 0.5844 0.3985; 0.4471 0.0734 0.3941; 0.6346 0.7312 0.3054; 0.1158 0.2712 0.3017; 0.6347 0.1975 0.3006; 0.1206 0.7611 0.2921"}}, "run_times": ["a crystal's r²SCAN+rVV10 relaxation in VASP, with steps from PET-MAD, 2 runs (12 atoms): 430 to 672 s each on 8 vCPUs (AMD EPYC).", "a search of the faces with the learned potential PET-MAD, 5 runs (60 to 63 atoms): 227 to 508 s each on 16 vCPUs (AMD EPYC, Intel Xeon).", "a film's r²SCAN+rVV10 relaxation in VASP, with steps from PET-MAD, 5 runs (60 to 63 atoms): 549 to 903 s each on 16 vCPUs (AMD EPYC, Intel Xeon).", "relaxations with the learned potential PET-MAD, 3 runs (60 to 63 atoms): 36 to 80 s each on 8 vCPUs (AMD EPYC).", "a film's single points in VASP, in r²SCAN+rVV10, r²SCAN, PBEsol and the LDA, with Bader's charges by critic2, 2 runs (60 to 63 atoms): 1,118 to 1,216 s each on 16 vCPUs (AMD EPYC, Intel Xeon).", "a film's one-shot HSE06 single point in VASP, after one in r²SCAN+rVV10, 2 runs (60 to 63 atoms): 1,121 to 1,531 s each on 16 vCPUs (AMD EPYC).", "a crystal's single points in VASP, in r²SCAN+rVV10, r²SCAN, PBEsol and the LDA, with Bader's charges by critic2, 3 runs (12 atoms): 151 to 257 s each on 8 vCPUs (AMD EPYC).", "a crystal's one-shot HSE06 single point in VASP, after one in r²SCAN+rVV10, 4 runs (12 atoms): 124 to 188 s each on 8 vCPUs (AMD EPYC).", "a crystal's r²SCAN+rVV10 relaxation in VASP, with steps from PET-MAD (12 atoms): 473 s on 16 vCPUs (AMD EPYC).", "a crystal's single points in VASP, in r²SCAN+rVV10, r²SCAN, PBEsol and the LDA, with Bader's charges by critic2 (12 atoms): 176 s on 16 vCPUs (AMD EPYC).", "a molecule's r²SCAN+rVV10 relaxation in VASP, and its single points in the other functionals (3 atoms): 457 s on 16 vCPUs (AMD EPYC)."]}